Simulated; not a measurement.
{"formula": "NiPdO", "space_group": "P4/mmm", "property": "altermagnetism and spin splitting", "method": {"name": "r²SCAN", "program": "dft", "known_error": "Its classing of a given order agreed with a second analysis for all 137 antiferromagnets in our tests, so it is as sure as the calculated order and structure."}, "notes": ["In the calculated order, spins are opposed in half of the Ni–Ni pairs at 2.84 Å and in all at 4.02 Å. The real crystal's pattern can be another.", "The remaining notes are on the crystal's structure and ground state.", "Without a U, r²SCAN can turn an insulating oxide or halide with moments into a metal.", "r²SCAN can give a metal moments that are too large, or that the real one lacks, and can choose the wrong order."], "caution": "The crystal's structure or ground state is in some doubt; see the notes after the results.", "values": {"is_altermagnet": false, "largest_spin_moment_within_a_sphere_μB": 1.24}, "structure": {"cell": {"a": 2.841, "c": 4.298}, "sites": [["Ni", "1a", 0, 0, 0], ["Pd", "1d", 0.5, 0.5, 0.5], ["O", "1c", 0.5, 0.5, 0]], "relaxed_in": "r²SCAN", "starting_structure": "a calculated one from the Alexandria database"}, "ground_state": {"method": "r²SCAN", "program": "dft", "energy_above_hull_meV_per_atom": 341, "magnetic_order": "antiferromagnetic"}, "notes_on_the_results": {"notes": ["It isn't an altermagnet, since a translation takes one spin's atoms to the other's, which makes the two spins' bands the same at every k-point. None of the orders that were searched is one.", "The remaining notes are on the crystal's structure and ground state.", "The crystal's relaxation began in space group Cmcm with 12 atoms in the primitive cell, and ended within 0.03 Å of the higher symmetry of space group P4/mmm.", "Started from a learned potential's guess instead, DFT relaxes the crystal into another form, with space group Cmcm and 11.93 Å³ per atom, which is 23 meV per atom lower, and which the energy above the hull doesn't count.", "In its magnetic order, a distortion strains the crystal by up to 0.2%, which is averaged out in the structure that is given."]}}